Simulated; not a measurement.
{"material": "amorphous Si₇₁Al₂₉ oxynitride with 71% N", "nominal_atomic_percent": {"Al": 12.24, "N": 41.03, "O": 16.76, "Si": 29.97}, "how_its_cells_were_made": "The learned potential PET-MAD-S 1.6 cooled 6 melts of about 100 atoms (starting temperature 3700 to 4300 K) at 81 to 94 K/ps, with its pressure corrected to DFT's, to 45% of their starting temperature, and then to 300 K in a few ps. VASP, in r²SCAN+rVV10 without spin, then relaxed each glass's atoms and volume at 0 K. Springs kept the hot anions from pairing. So fast a quench leaves more disorder than a real glass has, and the composition may really crystallise or unmix.", "cell": "Number 6 of 6. One cell's values scatter about the glass's.", "atoms_in_the_cell": {"Al": 12, "N": 40, "O": 16, "Si": 29}, "structure": {"method": "A learned potential's quench, last relaxed in r²SCAN+rVV10 by our DFT code.", "cubic_cell_side_angstrom": 10.303, "positions_angstrom": {"Al": [[10.14, 2.32, 1.28], [1.02, 9.62, 8.02], [8.23, 3.49, 3.27], [9.25, 4.12, 5.77], [2.43, 7.24, 9.35], [4.8, 0.57, 8.18], [1.48, 5.72, 6.01], [3.24, 8.87, 6.46], [0.67, 2.56, 4.08], [5.51, 0.0, 3.01], [3.58, 6.56, 4.6], [0.54, 4.93, 2.64]], "N": [[6.4, 6.83, 8.96], [9.81, 4.12, 4.01], [6.61, 9.77, 1.53], [3.75, 10.1, 2.26], [2.31, 2.3, 5.1], [6.33, 8.89, 3.97], [8.39, 2.63, 1.68], [3.81, 3.34, 2.86], [7.54, 2.09, 9.08], [5.98, 1.72, 3.71], [2.2, 5.3, 1.63], [5.49, 6.37, 4.87], [1.12, 3.08, 2.38], [9.96, 8.32, 7.95], [4.33, 0.34, 10.04], [2.71, 4.99, 4.92], [0.12, 0.52, 1.61], [1.07, 0.44, 9.47], [0.99, 0.32, 6.5], [9.78, 1.07, 4.29], [3.23, 7.55, 3.14], [4.8, 8.35, 0.03], [7.72, 6.92, 2.01], [9.0, 8.87, 2.8], [4.88, 2.39, 8.58], [5.0, 8.33, 6.7], [6.47, 4.41, 2.87], [0.26, 3.23, 9.92], [5.67, 2.46, 0.97], [6.47, 9.78, 8.64], [7.15, 4.56, 0.16], [2.03, 7.44, 5.59], [2.84, 2.69, 0.22], [0.53, 6.91, 2.97], [7.42, 3.82, 5.12], [8.61, 0.08, 6.92], [7.44, 7.84, 6.55], [9.0, 5.76, 9.01], [2.29, 8.12, 0.68], [9.88, 8.13, 0.34]], "O": [[9.82, 5.39, 1.19], [3.56, 9.61, 4.86], [9.64, 2.56, 6.45], [3.74, 6.13, 9.21], [2.05, 2.45, 7.88], [2.44, 8.51, 8.09], [1.24, 9.34, 3.65], [9.75, 8.31, 5.27], [4.98, 3.65, 5.16], [6.37, 1.85, 6.65], [8.79, 10.29, 9.78], [0.97, 6.18, 9.33], [3.5, 0.43, 7.04], [10.23, 5.32, 6.51], [5.24, 6.02, 1.13], [6.84, 4.37, 7.79]], "Si": [[9.85, 7.22, 9.17], [2.24, 1.46, 6.58], [4.39, 2.1, 10.18], [9.78, 1.0, 6.03], [10.2, 9.93, 0.21], [9.45, 7.41, 1.89], [2.56, 3.63, 1.66], [10.21, 4.89, 9.95], [10.01, 10.2, 3.09], [6.11, 7.94, 5.36], [7.32, 2.83, 0.4], [5.87, 9.65, 0.04], [6.74, 5.55, 1.54], [7.36, 5.4, 8.99], [5.0, 6.74, 9.99], [3.33, 3.51, 4.52], [5.42, 2.93, 2.56], [7.33, 8.59, 2.59], [1.53, 2.16, 9.4], [8.93, 8.64, 6.64], [3.54, 9.32, 0.73], [0.79, 7.9, 4.45], [6.38, 2.82, 8.04], [7.97, 0.49, 8.52], [2.99, 9.21, 3.45], [6.28, 2.49, 5.18], [6.14, 4.89, 4.55], [2.2, 6.93, 1.96], [6.29, 8.13, 7.81]]}}, "density": {"method": "The volume that VASP's r²SCAN+rVV10 gave after the learned potential's quench.", "known_error": "It was 4% from the measured density (root mean square) in 45 oxide glasses and dense films.", "g_per_cm3": 2.97}, "thermal_conductivity": {"method": "Calculated by the harmonic theory of Allen and Feldman, in r²SCAN+rVV10 without spin, by our plane-wave PAW DFT code. That relaxed the cell's atoms again at its volume, to 0.003 eV/Å, and found its force constants by perturbation theory, at 500 eV and Γ. They were interpolated to 4×4×4 wavevectors, with the long-ranged forces of the Born charges. A mode's diffusivity sums its couplings to the others by the heat flux, and we gave that sum's delta function a Gaussian's standard deviation of 1.8 meV, which is four spacings of the lower half of the modes. The modes have Bose–Einstein statistics, and the structure is frozen at every temperature. Anharmonicity, the long free paths of sound waves, any electrons' heat and a film's interfaces are left out.", "known_error": "It usually reads low, and it failed its check on films. For about 55 bulk oxide glasses at room temperature, it gave a median 0.8 of the measured value, and 0.65 to 1.1 for eight in ten. About a quarter of those were measured as diffusivities, which we multiplied by our own heat capacities. For 19 oxide and nitride films the median was 0.8 too, but that range was 0.5 to 1.6, and it predicted the changes between one laboratory's films no better than assuming none. In–Zn and In–Ga–Zn oxides read 0.45 to 0.75, and no oxide of Hf or Zr could be checked. Other temperatures are nearly unchecked, and the cold values can be much lower still, as Si₃N₄'s was at 100 K.", "cautions": ["Some of these results are doubtful; see the notes after them."], "at_300_k_w_per_m_k": 1.33, "along_x_y_and_z_at_300_k_w_per_m_k": [1.31, 1.31, 1.35], "by_temperature_w_per_m_k": {"100 K": 0.5, "150 K": 0.796, "200 K": 1.02, "250 K": 1.2, "300 K": 1.33, "400 K": 1.5, "500 K": 1.61, "600 K": 1.68}, "notes_on_the_results": {"cautions": ["In this cell, halving or doubling the Gaussian changes the value at 100 K by 17%."]}}, "dielectric_response": {"method": "Perturbation theory in r²SCAN+rVV10 by our DFT code, on a shifted 2×2×2 mesh, with the ions' part from the harmonic modes at Γ. One soft mode can dominate that part in a cell.", "known_error": "These weren't themselves checked against measurements. In 356 oxide cells both constants were a median 2% above those of a method in VASP, whose static constant erred by about 25% against measured oxides. That one was 1.6 to 1.8 times too high for five of nine films with much La or Zr, and only 0.4 to 0.6 of the four highest measured constants, those of Nb₂O₅, SrTa₂O₆, LaLuO₃ and a bismuth borate.", "electronic_dielectric_constant": 3.66, "static_dielectric_constant": 7.83, "mean_born_charges_e": {"Al": 2.7, "N": -2.35, "O": -2.01, "Si": 3.24}}, "run_times": ["r²SCAN+rVV10 relaxation, perturbation theory with a field and Allen–Feldman sums in our DFT code (97 atoms): 410 s on 16 vCPUs (Intel Xeon)."]}